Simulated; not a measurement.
{"formula": "MoTe2", "space_group": "Cmce", "property": "band gap", "method": {"name": "HSE06, without phonons or spin–orbit coupling, but for the values that name the coupling", "program": "dft", "known_error": "In our tests on 150 semiconductors to which it gave 1 to 4 eV, HSE06 missed the measured gap by 0.3 eV on average, and was up to about 1 eV too narrow in ionic ones."}, "notes": ["HSE06's band edges were sought on its k-mesh, at points where the ground state's bands lie at or near their edges, and where its own levels pointed to a narrower gap. So a place that symmetry doesn't fix is usually taken from those bands, and is only rough.", "The change that spin–orbit coupling makes to the gap is from HSE06 made self-consistent with it.", "In our tests on 16 gaps under 4 eV, HSE06 with the coupling was 0.2 eV narrower than measured on average, and it can be 1 eV narrower in an ionic crystal.", "Coordinates of k are in the reciprocal axes of the conventional cell."], "structure": {"cell": {"a": 3.551, "b": 6.132, "c": 28.989}, "sites": [["Mo", "8f", 0, 0.001, 0.125], ["Te", "8f", 0, 0.1674, 0.3132], ["Te", "8f", 0, 0.1673, 0.4368]], "relaxed_in": "r²SCAN+rVV10", "starting_structure": "a calculated one from the Open Quantum Materials Database"}, "values": {"band_gap_eV": 1.34, "gap_type": "indirect", "valence_top_at": "Γ", "conduction_bottom_at": "near k = (0.2, 0.6, 0)", "least_direct_gap_eV": 1.45, "least_direct_gap_at": "near k = (0.33, 1, 0)", "band_gap_with_spin_orbit_eV": 1.22, "gap_type_with_spin_orbit": "indirect, but nearly direct", "least_direct_gap_with_spin_orbit_eV": 1.24}, "measured": ["Measured on MoTe2 (2H, P63/mmc): band gap 1.0 eV.", "Measured on MoTe2 (2H (alpha), P63/mmc): band gap 0.96 eV (77 K, scanning tunneling spectroscopy).", "Measured on MoTe2 (P63/mmc): smallest direct gap 1.06 eV (spectroscopic ellipsometry)."], "ground_state": {"method": "r²SCAN+rVV10", "program": "dft", "energy_above_hull_meV_per_atom": 12, "band_gap_eV": 0.99, "band_gap_with_spin_orbit_eV": 0.96, "magnetic_order": "none"}, "notes_on_the_results": {"notes": ["The remaining notes are on the crystal's structure and ground state.", "The crystal's relaxation began in space group C222_1 with 12 atoms in the primitive cell, and ended within 0.03 Å of the higher symmetry of space group Cmce.", "The crystal lies 12 meV per atom above another structure of this formula, a measured one (COD 9009147) in space group P6_3/mmc."]}, "run_times": {"this_property": ["HSE06 single point with band energies, 2 runs (12 atoms): 42 s (25 k-points, bands at 1 k-point) and 1.8 min (64 k-points, bands at 7 k-points) on 16 vCPUs (AMD EPYC).", "HSE06+SOC single point with band energies (12 atoms, 25 k-points, bands at 1 k-point): 3.3 min on 32 vCPUs (AMD EPYC).", "Together these used 2.4 vCPU-hours."]}}